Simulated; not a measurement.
{"formula": "Y4Fe4Co12B3C", "space_group": "P-6m2", "property": "Bader charges", "method": {"name": "r²SCAN, with Bader's analysis of the density", "program": "our DFT code", "known_error": "In our tests on over 100 crystals, our DFT code's and VASP's mean charges of an element differed by 0.01 e in the median, and by about 0.3 e at most, in perchlorates, where our DFT code's match a calculation with all the electrons."}, "notes": ["Sites are numbered by element in the order of the structure's list, and are given only where an element's atoms differ by 0.05 e or more.", "A Bader charge is not an oxidation state: in a salt it's usually smaller, and in an alloy it also counts how the atoms share the space.", "Our own script averages the atoms' charges, and gives any maximum of the density on a bond between two like atoms of a non-metal or metalloid to those atoms.", "Electrons between the atoms, as in an electride, count as an atom's unless the density has a maximum there.", "The remaining notes are on the crystal's structure and ground state.", "r²SCAN puts the magnetic metals Cr, Fe and Co too low in energy beside many of their compounds, so one that has been made can seem unstable, most of all where that element is among its competing phases.", "r²SCAN can give a metal moments that are too large, or that the real one lacks, and can choose the wrong order."], "caution": "The crystal's structure or ground state is in some doubt; see the notes after the results.", "values": {"mean_charges_e": {"Y": 1.66, "Fe": -0.04, "Co": -0.3, "B": -0.57, "C": -1.15}, "charges_of_unlike_sites_e": {"Co1": -0.35, "Co2": -0.25}, "mean_basin_volumes_Å3": {"Y": 14.1, "Fe": 13.2, "Co": 13.0, "B": 8.6, "C": 9.1}}, "structure": {"cell": {"a": 5.065, "c": 13.483}, "sites": [["Y", "1a", 0, 0, 0], ["Y", "1b", 0, 0, 0.5], ["Y", "2g", 0, 0, 0.2524], ["Fe", "2h", "1/3", "2/3", 0.2533], ["Fe", "2i", "2/3", "1/3", 0.2515], ["Co", "6n", 0.4999, 0.5001, 0.1075], ["Co", "6n", 0.5021, 0.4979, 0.3979], ["B", "1c", "1/3", "2/3", 0], ["B", "1d", "1/3", "2/3", 0.5], ["B", "1e", "2/3", "1/3", 0], ["C", "1f", "2/3", "1/3", 0.5]], "relaxed_in": "r²SCAN", "starting_structure": "a calculated one from the Materials Project"}, "ground_state": {"method": "r²SCAN", "program": "our DFT code", "energy_above_hull_meV_per_atom": 106, "magnetic_order": "antiferromagnetic", "kind_of_order_is_decided_in_this_method": false}, "notes_on_the_results": {"notes": ["The remaining notes are on the crystal's structure and ground state.", "The magnetic order is undecided, since the lowest states are too close to rank with confidence."]}, "run_times": {"this_property": ["Our DFT code, r²SCAN single point with Bader charges (24 atoms, 400 k-points, spin-polarised): 1.7 min on 16 vCPUs (AMD EPYC)."]}}